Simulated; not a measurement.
{"formula": "Mg2Ag7Sn2", "space_group": "C2/m", "property": "Mössbauer parameters", "of": {"nucleus": "119Sn"}, "method": {"name": "r²SCAN", "program": "dft", "known_error": "In our tests its isomer shifts missed 27 measured ones by 0.12 mm/s on average, and its splittings were typically a quarter off, and too large for tin(II)."}, "notes": ["The parameters are for atoms at rest. Velocities are for the γ ray of 23.87 keV. The splitting has the sign of eQVzz, for the excited level's tabulated quadrupole moment Q of −132 mb (Stone, IAEA, INDC(NDS)-0833, 2021).", "The isomer shift is against CaSnO₃ or SnO₂, from the density at the nucleus by a straight line that is fitted to the measured shifts of 27 sites. How well it ranks similar crystals hasn't been tested.", "Spin–orbit coupling is left out, which can move the gradients at and beside Sn. In our tests it moved some heavy elements' by next to nothing, and Bi's in Bi₂Se₃ by over half.", "The remaining notes are on the crystal's structure and ground state.", "r²SCAN puts grey tin, the reference for Sn, about 0.1 eV per atom too far below white tin, the metal (against the real difference in Mehl et al., arXiv:2010.07168). So a metal's formation energy can be about 0.1 eV too high for each Sn atom, as our fit to measured intermetallics also finds, with a wide scatter. That changes its energy above the hull only where elemental Sn is a competing phase."], "structure": {"cell": {"a": 9.82, "b": 9.635, "c": 5.079, "beta": 116.44}, "sites": [["Mg", "4g", 0, 0.2233, 0], ["Ag", "2c", 0, 0, 0.5], ["Ag", "4i", 0.4094, 0, 0.6803], ["Ag", "8j", 0.1656, 0.2441, 0.6573], ["Sn", "4i", 0.257, 0, 0.0448]], "relaxed_in": "r²SCAN", "starting_structure": "a calculated one from the Alexandria database"}, "values": {"sites": {"Sn": {"isomer_shift_mm_per_s": 1.96, "quadrupole_splitting_mm_per_s": -0.59, "Vzz_1e21_V_per_m2": 7.08, "asymmetry": 0.23, "Vzz_axis": "towards a neighbouring Ag"}}}, "ground_state": {"method": "r²SCAN", "program": "dft", "energy_above_hull_meV_per_atom": 74, "magnetic_order": "none"}, "notes_on_the_results": {"notes": ["By Löwdin's projections, Sn's valence shell holds 1.66 s and 3.53 p electrons, of which the p orbital along the axis of Vzz holds 1.14 electrons, and the two across it 1.20 each on average. These counts move charge from anions to cations, so they compare only between sites with like neighbours, and to about 0.03 electron. In our tests an imbalance of under 0.2 electron followed the gradient poorly. In a few test crystals an s electron was worth about +3.6 mm/s of shift, and a p electron −0.4."]}, "run_times": {"this_property": ["r²SCAN single point with electric field gradients, 2 runs (11 atoms): 17 s (486 k-points) and 38 s (968 k-points) on 16 vCPUs (Intel Xeon).", "r²SCAN single point (11 atoms, 486 k-points): 14 s on 16 vCPUs (AMD EPYC).", "Together these used 18 vCPU-minutes."]}}